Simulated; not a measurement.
{"formula": "MnInPaO6", "space_group": "P312", "property": "relaxed structure and formation energy", "method": {"name": "r²SCAN+U (U = 1.7 eV on Mn)", "program": "dft", "known_error": "On oxides and halides with a U in our tests, it missed measured formation enthalpies by 0.03 eV per atom and volumes by 1% on average."}, "notes": ["A learned potential took the relaxation's first steps, and DFT finished it. No distortion of lower symmetry was looked for, except any that an order of spins or orbitals brings, so the crystal may be unstable against one.", "The values with spin–orbit coupling rest on a further run, with no atom moved and the spins started along c. All the others leave it out. With Pa to Cm we haven't tested the coupling's effect on the formation energy against measurement, and it can differ much between functionals and between programs.", "The hull is built from a list of measured and predicted phases of these elements, in the same method. Most of those were relaxed by a learned potential and then loosely by DFT, which in a few left the potential's cell as it was.", "The energies of the metals with a U, and of O₂, F₂ and Cl₂, each have a shift that is fitted to measured formation enthalpies.", "Through its 6 O, Mn shares edges with 3 In, and corners with 6 Pa. Through its 6 O, In shares edges with 3 Mn, and corners with 6 Pa. Through its 6 O, Pa shares corners with 6 Mn and 6 In.", "Our list of phases has no other structure of this formula, so none was compared.", "Few compounds of Pa have been made, so a missing competing phase is likelier than usual.", "Protactinium has no stable isotope, so this crystal is radioactive.", "Its gap is called direct or indirect in the zone of the magnetic cell, which is twice as large as the crystal's primitive cell and folds its bands.", "In our tests on oxides, the gap in r²SCAN with a U missed measured ones by 0.5 eV on average, and was about as often too wide as too narrow.", "With spin–orbit coupling a gap in r²SCAN+U is usually too narrow, so it needn't be nearer the real one than the gap without.", "r²SCAN+U can choose the wrong magnetic order, or give one to a crystal that really has none."], "structure": {"cell": {"a": 5.189, "c": 4.745}, "sites": [["Mn", "1a", 0, 0, 0], ["In", "1c", "1/3", "2/3", 0], ["Pa", "1f", "2/3", "1/3", 0.5], ["O", "6l", 0.3067, 0.0069, 0.7691]], "relaxed_in": "r²SCAN+U (U = 1.7 eV on Mn)", "before_relaxation": {"source": "a calculated one from the Alexandria database", "space_group": "P312", "cell": {"a": 5.256, "c": 4.778}, "sites": [["Mn", "1a", 0, 0, 0], ["In", "1c", "1/3", "2/3", 0], ["Pa", "1f", "2/3", "1/3", 0.5], ["O", "6l", 0.3096, 0.0083, 0.7669]]}}, "values": {"formation_energy_eV_per_atom": -2.635, "energy_above_hull_meV_per_atom": 69, "band_gap_eV": 2.36, "gap_is_direct": false, "least_direct_gap_eV": 2.48, "density_g_per_cm3": 7.46, "volume_Å3_per_atom": 12.29, "magnetic_order": "antiferromagnetic", "kind_of_order_is_decided_in_this_method": true, "net_moment_μB_per_formula_unit": 0.0, "formation_energy_with_spin_orbit_eV_per_atom": -2.648, "band_gap_with_spin_orbit_eV": 2.23, "dimensions_of_bonding": 3, "is_polar": false, "nearest_neighbours_Å": {"Mn–O": 1.92, "In–O": 2.14, "Pa–O": 2.2}, "neighbours": {"Mn": "6 O at 1.92 Å [MnO₆ octahedron]", "In": "6 O at 2.14 Å [InO₆ octahedron, angles 79 to 96°]", "Pa": "6 O at 2.20 Å [PaO₆ octahedron, angles 85 to 96°]", "O": "1 Mn at 1.92 Å, 1 In at 2.14 Å and 1 Pa at 2.20 Å"}, "shortest_distances_of_other_pairs_Å": {"Mn–In": 3.0, "Mn–Pa": 3.82, "In–Pa": 3.82}, "lowest_mixture_of_other_formulas": [{"formula": "Mn2In2O7", "space_group": "Fd-3m", "share_of_atoms": 0.611, "formation_energy_eV_per_atom": -1.908, "structure_is_from": "the Materials Project"}, {"formula": "Pa2O5", "space_group": "R-3m", "share_of_atoms": 0.389, "formation_energy_eV_per_atom": -3.954, "structure_is_from": "our own calculations"}], "energy_above_that_mixture_meV_per_atom": 69}, "notes_on_the_results": {"notes": ["The formation energy is relative to Mn's fitted energy, tetragonal In, tetragonal Pa and O₂'s fitted energy.", "Occupations of the d shells' natural orbitals, out of 1 for each spin, with U = 1.7 eV on Mn: Mn, majority 0.99 × 3, 0.49 × 2 and minority 0.32 × 2, 0.12, 0.11 × 2."]}, "run_times": {"relaxation_and_ground_state": ["The learned potential PET-OMat, first guess at the structure, which DFT may not use (9 atoms): 8 s on 4 vCPUs (AMD EPYC).", "r²SCAN+U single point, 9 runs: from 8 s (9 atoms, 96 k-points, light settings) to 66 s (9 atoms, 392 k-points, spin-polarised) on 4 vCPUs, summing to 4.5 min.", "r²SCAN+U single point, 2 runs (spin-polarised): 37 s (18 atoms, 196 k-points) and 49 s (36 atoms, 48 k-points, light settings) on 16 vCPUs (Intel Xeon).", "r²SCAN+U relaxation (9 atoms, 96 k-points, spin-polarised, 5 steps): 29 s on 4 vCPUs (AMD EPYC).", "r²SCAN+U single point with band energies, 3 runs (18 atoms, 196 k-points, spin-polarised): from 40 s (bands at 53 k-points) to 52 s (bands at 33 k-points) on 16 vCPUs (Intel Xeon), summing to 2.2 min.", "r²SCAN+U single point with band energies (18 atoms, 48 k-points, bands at 13 k-points, spin-polarised): 61 s on 4 vCPUs (Intel Xeon).", "r²SCAN+U+SOC single point with band energies, 2 runs (18 atoms, 48 k-points): 2.0 min (bands at 13 k-points) and 6.4 min (with a search for the band edges over many further k-points) on 16 vCPUs (Intel Xeon).", "Together these used 3.6 vCPU-hours."]}}